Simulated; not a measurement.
{"title": "A matched pair for the selective deposition of HfO₂: Hf(NMe₂)₄, with EtOH as the inhibitor, on TaN(100) and on HfO₂", "precursor": "Hf(NMe₂)₄ [tetrakis(dimethylamido)hafnium]", "inhibitor": "EtOH [ethanol]", "co-reactant": "H₂O [water]", "series": ["Selective deposition: Hf(NMe₂)₄ [tetrakis(dimethylamido)hafnium], after EtOH [ethanol], on two surfaces. The first is each member in turn, and the second is amorphous HfO₂ with 6.7 OH per nm²", "Selective deposition: Hf(NMe₂)₄ [tetrakis(dimethylamido)hafnium], after each inhibitor, on two surfaces. The first is bare cubic TaN(100), distorted, and the second is amorphous HfO₂ with 6.7 OH per nm²"], "method": "Plane-wave PAW DFT, on periodic slabs. Learned potentials quenched any glass and proposed the poses and paths, and r²SCAN+rVV10 refined the lowest, so it gives the structures, bond lengths and charges. The other functionals' energies are single points on those structures, with hybrids only where the slab has a gap. A lower pose or path may exist, and only a few sorts of first reaction were searched. On a layer those were up to three sorts at what is left of the surface, and one attack on the inhibitor.", "known_errors": "Such calculations failed our test of whether they predict a measured selectivity. A kinetic rule, which we fixed beforehand, turned their energies into a call of growth on one surface, on the other, or with no selectivity. It was right for 22 of 50 published cases (44%), where always saying “no selectivity” is right for 25. Of the 25 selective cases it got 6 and had 3 backwards, and it called 9 of the other 25 selective. Where all the functionals agreed it was right for 19 of 38. On 24 further cases it got 11, as does that same guess. This tests the slabs, the energies and that rule together, and says nothing of any one energy's accuracy. The simpler comparisons of rates that are given here weren't tested themselves, and neither they nor the methods' agreement should be read as a forecast of whether or where a film grows. Each surface is one small, ideal patch, which is taken to stay as it is. A rate is that of the most reactive site that was found, however scarce, so a face with few such sites can seem as reactive as one with many. Steps, grain boundaries, dirt, later reactions, the precursor's decomposition in the gas and the growth of nuclei are left out, so a ratio of first steps' rates isn't a film's selectivity. This method's transition states missed our check against measurements: r²SCAN+rVV10 put 18 of 19, mostly of small molecules on silicon and metals, lower against the gas than experiments do, and was off by 0.38 eV on average (76% of their mean size, or 3.7 decades in a rate at 250 °C), and rev-vdW-DF2 by 0.30 eV (59%). A second check judged r²SCAN+rVV10's mean errors by pass marks that we fixed beforehand. Its measurements are mostly of small molecules, and its desorptions mostly of weakly bound ones, near 200 K. The 55 free-energy barriers to desorption from metals were 22% off, mostly too high, which passes, but is no better than guessing one value for all (rev-vdW-DF2 was 30% off, mostly too low, and misses). Without Au and Ag r²SCAN+rVV10's error is 32%, which would miss. The 31 on bare oxides and graphite were 18% off, which passes (rev-vdW-DF2 was 29% off, and misses). The 20 prefactors of desorption were 1.5 decades off, mostly too high, which only just passes, but is no better than guessing one value for all. The 16 free-energy barriers to a first reaction on metals were 26% off, mostly too low, which misses (rev-vdW-DF2 was 26% off, mostly too low, and misses). The 14 free-energy barriers to a layer's decomposition on metals were 51% off, mostly too high, which misses, and is no better than guessing one value for all (rev-vdW-DF2 was 50% off, and misses). The worst was four times too high, in a perfect layer that left its fragments no free site, and 3 more layers gave no value. The 10 chances that a precursor reacts at a collision were 4.2 decades off, too high in 8, which misses, and is no better than guessing one value for all (rev-vdW-DF2 was 4.0 decades off, too high in 8, and misses). About half of those references are our estimates from the dose that saturates a face, whereas the calculation is for its best site. The 12 chances that H₂ or CH₄ reacts at a collision with a metal were 1.6 decades off, too high in 12, which passes (rev-vdW-DF2 was 1.0 decades off, too high in 10, and passes). The 43 full layers' densities were 27% off, which misses. On metals the outcome was right for 42 of 43 molecules that react on heating, and 18 of 27 that leave whole, which misses. Another 5 of its slowest cases hadn't ended. No rate was checked for a precursor of Mo, Ru or Hf, on a native oxide, or for any precursor on a layer. The TaN(100) slab isn't in its lowest form. The values here count from the slab as it was prepared, unless they say otherwise. We didn't test whether a state has taken a lower form. Our TaN(100) has only three planes, which may be too few. ", "definitions": "Energies are electronic ones, in eV, with no zero-point term. A binding energy, a top and a reaction energy count from the surface and the molecule apart, and are negative where they lie lower. A reaction's top is its highest saddle, or what stands in for one, and its products may lie higher still. Its barrier is that top above the whole molecule's bound state, as it's given. No barrier was searched between that state and the gas or a path's start, so the desorption barrier is taken as the binding's size. A reaction's values are those of the site where its path was followed, and its product may lie lower at another. A table of the fastest reaction's rates takes each method's own fastest at each temperature. But on a layer each reaction's way in from the gas was followed too, and gives the top where it's the harder step. A layer's loss counts from the intact layer, with any co-reactant apart. It's that of one of the better-held molecules, so a weaker one may go sooner, and the last ones later. A method that has no value for it is given r²SCAN+rVV10's in the fates. Those and the uptakes are a freshly dosed layer's, before any co-reactant. A star marks what is bound to the surface, and ·H a molecule or ligand that has taken up a hydrogen.", "rates": {"about": "Rates are by transition-state theory, from each named method's energies on r²SCAN+rVV10's structures, with a value for each temperature. The spread is the range of the methods' logarithms. rev-vdW-DF2 and optB88-vdW are close kin, so their agreement shows little. Gases are ideal, with their translation, rigid rotation, symmetry number and spin. Calculated vibrations are r²SCAN+rVV10's harmonic ones, of the whole molecule and of the surface's light atoms that it engages. A small imaginary one counts as real, and any under 50 cm⁻¹ is raised to that. Estimated vibrations come from a rule of ours, which turns a gas's rigid motions into soft vibrations and is fitted to calculated ones, so their prefactors are only typical ones. On 919 calculated states, most of them outside that fit, it misses the free energy's thermal part by 12% on average (about 13-fold in a rate at 280 °C), and by far more with bulky ligands, so it's shifted to match a like calculated state where there is one. For a bulky precursor that is bonded or reacting on an insulator's layer, that shift instead comes from fits of ours to how tightly its structure is held, made on about 4,000 calculated states. With each face left out in turn, they miss those states' thermal part by 5% on average (about threefold in a rate at 250 °C). They're less sure in the most crowded states, and at a top that is no saddle. On a conductor's layer the same fits are used, and are less sure, since they were made on insulators. They're corrected there by half of their mean miss on the clean face, for that precursor or else for others. Every site is taken to cover 0.2 nm², to match the calculated one, to ignore its neighbours and to trap each molecule that strikes it while it's empty. Desorption follows from that by detailed balance. “At once” marks a constant over kT/h, about 10¹³ s⁻¹, where this theory fails and no spread is given. A reaction's rate is how fast an unreacted site is converted for good, if that were its only reaction. A product can fall back until its by-product leaves, or until a further step uses it up, which is assumed to take a second. Only the time that a site spends unreacted is counted, so a rate can exceed that step's. A layer's group that leaves as a molecule counts as lost only once it's in the gas. An H atom that splits off an arriving molecule on a metal is assumed not to return. The rate includes the wait for a molecule, so it can't exceed the collisions, and methods that all reach that limit may still differ on the barrier. Tunnelling, other conformers and a weakly bound molecule's free gliding are left out, so the spread isn't the whole error. These are single steps on an ideal face, and not rates of growth.", "celsius": [150, 250, 350], "pressures_Pa": {"precursor": 10, "inhibitor": 100, "co-reactant": 100}}, "surfaces": {"TaN(100)": {"is": "bare cubic TaN(100), distorted", "note": "Real cubic TaN has vacancies. This perfect, thin slab distorts, which lifts one top N in four and lowers the energy by about 0.17 eV for each top Ta. That pattern is this cell's, not a measured one, and an adsorbate can change it.", "work_function_eV": {"r²SCAN+rVV10": 3.34}}, "HfO₂": {"is": "amorphous HfO₂ with 6.7 OH per nm²", "note": "This is one patch of 1.2 nm² of one glass, whose sites differ from each other and from other patches'.", "slab's_band_edges_from_the_vacuum_eV": {"r²SCAN+rVV10": {"highest_filled": -5.69, "lowest_empty": -1.4}, "HSE06-D3(BJ)": {"highest_filled": -6.39, "lowest_empty": -1.07}}}}, "precursor_on_the_clean_surfaces": {"TaN(100)": {"cell": "1.54 nm², 96 atoms before the gas, 3×3 k-points and 510 eV", "doubts": ["Some of these results are doubtful; see the notes after them."], "whole_molecule": {"held_by": "1 bond between its Hf and the face's N and 3 bonds between its N and the face's Ta", "shortest_distances_Å": {"its Hf to the face's N": 2.03, "its N to the face's Ta": 2.22}, "its_most_stretched_bond": "Hf–N, by 14%", "bader_charge_of_the_bound_molecule_e": -0.27, "binding_energy_eV": {"r²SCAN+rVV10": -4.35, "rev-vdW-DF2": -3.4, "optB88-vdW": -3.75, "spread": "0.95 eV (22%)"}, "vibrations": "calculated", "desorption": {"log10_rate_constant_per_second": {"r²SCAN+rVV10": [-26.6, -16.9, -10.4], "rev-vdW-DF2": [-15.3, -7.8, -2.7], "optB88-vdW": [-11.1, -5.5]}}}, "fastest_reaction_by_r²SCAN+rVV10_at_250_C": {"equation": "Hf(NMe₂)₄ → C₈H₂₃HfN₄* + H*, by C–H scission, on the face's metal atoms", "doubts": ["Its top is the highest structure on the lowest way through all that DFT's search calculated, and may be no true saddle.", "Some of these results are doubtful; see the notes after them."], "sort": "scission of one of its C–H bonds on the face's metal atoms", "lengths_at_its_top_Å": {"C–H, parting": 1.41}, "bader_charge_of_the_gas's_atoms_at_its_end_e": -1.15, "reaction_energy_eV": {"r²SCAN+rVV10": -4.74, "rev-vdW-DF2": -3.88, "optB88-vdW": -4.1, "spread": "0.86 eV (18%)"}, "vibrations": "calculated", "notes_on_the_results": {"doubts": ["An approximate top stands in for its transition state, so its rate is rough. By r²SCAN+rVV10 at 250 °C its H could return within a second, so its rate holds only if that H is carried off.", "Its reaction energy is that of a lower form of the product, to which no way was calculated."]}}, "other_reactions": [{"equation": "Hf(NMe₂)₄ → Hf(NMe₂)₃* + NMe₂*", "r²SCAN+rVV10": {"reaction_energy_eV": -4.38}, "notes_on_the_results": {"doubts": ["At 250 °C its product mostly falls back."]}}, {"equation": "Hf(NMe₂)₄ → C₈H₂₃HfN₄* + H*, by C–H scission, with the H going to the face's N", "no_result": "DFT followed it, but its top, its product or its rate was unsound, so its values are left out. As calculated it wasn't clearly faster than those that are given, though it might be."}], "notes_on_the_results": {"doubts": ["The face has rearranged under the bound molecule, in that 2 of its Ta–N bonds parted. The binding includes that, and no barrier to it was searched for.", "The single point of the bound molecule has a force of 0.12 eV/Å, where the run that made its structure had 0.02. That run had no spin, and the single point has moments."]}}, "HfO₂": {"cell": "1.19 nm², 105 atoms before the gas, 1×1 k-points and 540 eV", "doubts": ["Some of these results are doubtful; see the notes after them."], "whole_molecule": {"held_by": "1 bond between its Hf and the face's O, 1 bond between its N and the face's Hf and 1 hydrogen bond between its N and the face's H", "shortest_distances_Å": {"its Hf to the face's O": 2.13, "its N to the face's Hf": 2.33, "its N to the face's H": 1.88}, "its_most_stretched_bond": "Hf–N, by 11%", "bader_charge_of_the_bound_molecule_e": 0.07, "binding_energy_eV": {"r²SCAN+rVV10": -2.19, "rev-vdW-DF2": -1.83, "optB88-vdW": -2.14, "HSE06-D3(BJ)": -2.18, "ωB97M-V": -2.24, "spread": "0.41 eV (19%)"}, "vibrations": "calculated", "desorption": {"log10_rate_constant_per_second": {"r²SCAN+rVV10": [-2.5, 2.2, 5.5], "rev-vdW-DF2": [1.7, 5.7, 8.3], "optB88-vdW": [-1.9, 2.7, 5.9], "HSE06-D3(BJ)": [-2.4, 2.3, 5.5], "ωB97M-V": [-3.2, 1.7, 5.0], "spread": [4.9, 4.0, 3.3]}}}, "fastest_reaction_by_r²SCAN+rVV10_at_250_C": {"equation": "O–H* + Hf(NMe₂)₄ → O–Hf(NMe₂)₃* + HNMe₂", "doubts": ["Some of these results are doubtful; see the notes after them."], "sort": "exchange of its NMe₂ with the face's O–H", "lengths_at_its_top_Å": {"O–H, parting": 1.1, "H–N, forming": 1.5, "Hf–O, forming": 2.56}, "desorption_barrier_of_the_by_product_eV": {"r²SCAN+rVV10": 1.08, "rev-vdW-DF2": 0.94, "optB88-vdW": 1.08, "HSE06-D3(BJ)": 0.92, "ωB97M-V": 1.17, "spread": "0.25 eV (23%)"}, "vibrations": "calculated and estimated", "notes_on_the_results": {"doubts": ["Another proposed path, which might be lower, came to nothing in DFT."]}}, "other_reactions": [{"equation": "Hf(NMe₂)₄ → HfC₈H₂₄N₄(H)*, with what it took from the face in brackets", "no_result": "DFT followed it, but its top, its product or its rate was unsound, so its values are left out. As calculated it wasn't clearly faster than those that are given, though it might be."}, {"equation": "Hf(NMe₂)₄ → Hf(NMe₂)₃* + NMe₂*", "no_result": "DFT followed it, but its top, its product or its rate was unsound, so its values are left out. As calculated it wasn't clearly faster than those that are given, though it might be."}], "notes_on_the_results": {"doubts": ["The face has rearranged under the bound molecule, in that 1 of its Hf–O bonds parted. The binding includes that, and no barrier to it was searched for."]}}}, "inhibitor_on_the_clean_surfaces": {"TaN(100)": {"cell": "1.54 nm², 96 atoms before the gas, 3×3 k-points and 540 eV", "doubts": ["Some of these results are doubtful; see the notes after them."], "whole_molecule": {"held_by": "1 bond between its O and the face's Ta and 1 hydrogen bond between its H and the face's N", "shortest_distances_Å": {"its O to the face's Ta": 2.23, "its H to the face's N": 2.07}, "bader_charge_of_the_bound_molecule_e": -0.02, "binding_energy_eV": {"r²SCAN+rVV10": -1.29, "rev-vdW-DF2": -1.09, "optB88-vdW": -1.18, "spread": "0.20 eV (16%)"}, "vibrations": "calculated", "desorption": {"log10_prefactor_per_second_at_250_C": 17.0, "log10_rate_constant_per_second": {"r²SCAN+rVV10": [2.7, 5.5, 7.3], "rev-vdW-DF2": [7.4, 8.9], "optB88-vdW": [4.0, 6.5, 8.2]}}}, "fastest_reaction_by_r²SCAN+rVV10_at_250_C": {"equation": "EtOH → OEt* + H*, by O–H scission, with the H going to the face's N", "sort": "scission of its O–H bond at the face's N", "lengths_at_its_top_Å": {"O–H, parting": 1.21, "H–N, forming": 1.34}, "bader_charge_of_the_gas's_atoms_at_its_end_e": -0.3, "reaction_energy_eV": {"r²SCAN+rVV10": -1.93, "rev-vdW-DF2": -1.61, "optB88-vdW": -1.76, "spread": "0.32 eV (17%)"}, "vibrations": "calculated", "log10_prefactor_per_second_at_250_C": 12.7}, "other_reactions": [{"equation": "EtOH → OEt* + H*, by O–H scission, on the face's metal atoms", "r²SCAN+rVV10": {"reaction_energy_eV": -2.54}}], "notes_on_the_results": {"doubts": ["The single point of the bound molecule has a force of 0.10 eV/Å, where the run that made its structure had 0.02. That run had no spin, and the single point has moments."]}}, "HfO₂": {"cell": "1.19 nm², 105 atoms before the gas, 1×1 k-points and 540 eV", "whole_molecule": {"held_by": "1 bond between its O and the face's Hf and 1 hydrogen bond between its H and the face's O", "shortest_distances_Å": {"its O to the face's Hf": 2.28, "its H to the face's O": 1.73}, "its_most_stretched_bond": "O–H, by 4%", "bader_charge_of_the_bound_molecule_e": 0.01, "binding_energy_eV": {"r²SCAN+rVV10": -1.2, "rev-vdW-DF2": -1.04, "optB88-vdW": -1.2, "HSE06-D3(BJ)": -1.16, "ωB97M-V": -1.21, "spread": "0.17 eV (14%)"}, "vibrations": "calculated", "desorption": {"log10_prefactor_per_second_at_250_C": 17.5, "log10_rate_constant_per_second": {"r²SCAN+rVV10": [4.4, 7.0, 8.6], "rev-vdW-DF2": [6.4, 8.5, 10.0], "optB88-vdW": [4.5, 7.0, 8.7], "HSE06-D3(BJ)": [4.9, 7.3, 9.0], "ωB97M-V": [4.4, 6.9, 8.6], "spread": [2.0, 1.6, 1.4]}}}, "fastest_reaction_by_r²SCAN+rVV10_at_250_C": {"equation": "OH* + EtOH → OEt* + H₂O", "sort": "condensation of its O–H with the face's O–H group", "lengths_at_its_top_Å": {"O–H, parting": 1.18, "H–O, forming": 1.24, "Hf–O, forming": 2.22}, "reaction_energy_with_the_by_product_in_the_gas_eV": {"r²SCAN+rVV10": -0.07, "rev-vdW-DF2": -0.04, "optB88-vdW": -0.09, "HSE06-D3(BJ)": -0.12, "ωB97M-V": -0.05, "spread": "0.08 eV"}, "desorption_barrier_of_the_by_product_eV": {"r²SCAN+rVV10": 0.97, "rev-vdW-DF2": 0.82, "optB88-vdW": 0.91, "HSE06-D3(BJ)": 0.85, "ωB97M-V": 0.98, "spread": "0.16 eV (16%)"}, "vibrations": "calculated", "log10_prefactor_per_second_at_250_C": 13.0}, "other_reactions": [{"equation": "EtOH → OEt* + H*, by O–H scission", "r²SCAN+rVV10": {"reaction_energy_eV": -1.04}, "notes_on_the_results": {"doubts": ["At 250 °C its product mostly falls back."]}}]}}, "inhibitor_layers": {"TaN(100)": {"form": "a layer of C₂H₅O from EtOH, held by O–Ta bonds (EtOH → C₂H₅O* + ½ H₂)", "doubts": ["Some of these results are doubtful; see the notes after them."], "molecules_in_the_cell": 12, "molecules_per_nm2": 7.8, "height_Å": 4.4, "bonds_to_the_face": {"O–Ta": {"for_each_molecule": 1.0, "mean_Å": 1.91}}, "share_of_the_face_hidden_from_above": 1.0, "widest_opening_from_above_Å": 0.0, "widest_opening_with_one_missing_Å": 0.8, "energy_of_adding_the_first_eV": {"r²SCAN+rVV10": -2.03, "rev-vdW-DF2": -1.78, "optB88-vdW": -1.92, "spread": "0.25 eV (12%)"}, "loss_by_heat": {"equation": "C₂H₅O* → C₂H₄ + OH*", "doubts": ["Some of these results are doubtful; see the notes after them."], "reaction_energy_with_the_by_product_in_the_gas_eV": {"r²SCAN+rVV10": 0.6, "rev-vdW-DF2": 0.45, "optB88-vdW": 0.51, "spread": "0.15 eV (25%)"}, "vibrations": "calculated and estimated", "log10_rate_per_molecule_per_second": {"rev-vdW-DF2": [-1.1, 1.8, 3.9], "optB88-vdW": [-0.2, 2.6, 4.6]}, "notes_on_the_results": {"doubts": ["Its saddle is DFT's version of a proposed path's top, and wasn't joined to the reactants and the product, so a higher one may lie on the way.", "The layer is crowded, in that its weakest molecule gains 0.7 eV less than a lone one in r²SCAN+rVV10. Any one molecule's loss can relieve that, so a fast loss may only thin the layer.", "In the products of C₂H₅O* → C₂H₅* + O* one of the face's Ta atoms has moved 2.7 Å from its site, which their energy includes."]}}, "loss_by_H₂O": {"equation": "C₂H₅O* + H₂O → EtOH + OH*", "doubts": ["An estimate of a top's vibrations is raised by 0.13 eV at 500 K, which is the median excess of the calculated ones in like losses.", "Some of these results are doubtful; see the notes after them."], "reaction_energy_with_the_by_product_in_the_gas_eV": {"r²SCAN+rVV10": -0.18, "rev-vdW-DF2": -0.24, "optB88-vdW": -0.15, "spread": "0.09 eV (50%)"}, "vibrations": "calculated and estimated", "log10_rate_per_molecule_per_second": {"r²SCAN+rVV10": [5.8, 5.7, 5.7], "rev-vdW-DF2": [5.8, 5.6, 5.5], "optB88-vdW": [5.8, 5.7, 5.5], "spread": [0.0, 0.1, 0.2]}, "notes_on_the_results": {"doubts": ["A constrained structure stands in for its transition state, so its rate is rough.", "The layer is crowded, in that its weakest molecule gains 0.7 eV less than a lone one in r²SCAN+rVV10. Any one molecule's loss can relieve that, so a fast loss may only thin the layer.", "This is of H₂O's binding. The single point of the bound molecule has a force of 0.23 eV/Å, where the run that made its structure had 0.03. That run had no spin, and the single point has moments."]}}, "notes_on_the_results": {"doubts": ["The program warned of the clean slab (uncompensated moments).", "The program warned of the cell with 4 molecules (changed order).", "The single point of the cell with 5 molecules lies 0.05 eV below its relaxation's last energy, so the two are in unlike electronic states.", "The program warned of the cell with 10 molecules (density in vacuum).", "The program warned of the cell with 11 molecules (density in vacuum).", "The single point of the cell with 12 molecules lies 0.05 eV below its relaxation's last energy, so the two are in unlike electronic states.", "The program warned of the cell with 12 molecules (density in vacuum).", "The program warned of the cell with 13 molecules (density in vacuum)."]}}, "HfO₂": {"form": "a layer of C₂H₅O from EtOH, held by O–Hf bonds, in place of some of the face's OH (EtOH + OH* → C₂H₅O* + H₂O)", "molecules_in_the_cell": 7, "molecules_per_nm2": 5.9, "height_Å": 2.4, "bonds_to_the_face": {"O–Hf": {"for_each_molecule": 1.7, "mean_Å": 2.14}}, "share_of_the_face_hidden_from_above": 0.85, "widest_opening_from_above_Å": 3.0, "widest_opening_with_one_missing_Å": 3.3, "face's_protons_left_in_the_cell": {"O–H": 1}, "energy_of_adding_the_first_eV": {"r²SCAN+rVV10": -0.16, "rev-vdW-DF2": -0.15, "optB88-vdW": -0.19, "HSE06-D3(BJ)": -0.18, "ωB97M-V": -0.16, "spread": "0.04 eV (25%)"}, "loss_by_heat": {"equation": "C₂H₅O* + H* → EtOH", "reaction_energy_with_the_by_product_in_the_gas_eV": {"r²SCAN+rVV10": 1.13, "rev-vdW-DF2": 0.88, "optB88-vdW": 1.02, "HSE06-D3(BJ)": 1.08, "ωB97M-V": 1.12, "spread": "0.25 eV (22%)"}, "vibrations": "calculated", "log10_rate_per_molecule_per_second": {"r²SCAN+rVV10": [5.6, 8.0, 9.4], "rev-vdW-DF2": [8.4, 9.7, 10.4], "optB88-vdW": [6.9, 8.9, 10.0], "HSE06-D3(BJ)": [6.2, 8.4], "ωB97M-V": [5.7, 7.9]}, "notes_on_the_results": {"doubts": ["The step C₂H₅O* + H* → EtOH uses up a cell's 1 remaining acidic H, so by itself it can take at most 1 of its 7 molecules, and only thins the layer."]}}, "loss_by_H₂O": {"equation": "C₂H₅O* + H₂O → EtOH + OH*", "reaction_energy_with_the_by_product_in_the_gas_eV": {"r²SCAN+rVV10": 0.16, "rev-vdW-DF2": 0.16, "optB88-vdW": 0.26, "HSE06-D3(BJ)": 0.21, "ωB97M-V": 0.21, "spread": "0.10 eV (62%)"}, "vibrations": "calculated", "log10_rate_per_molecule_per_second": {"r²SCAN+rVV10": [3.8, 5.2, 5.0], "rev-vdW-DF2": [4.8, 4.5, 4.1], "optB88-vdW": [3.3, 4.5, 4.5], "HSE06-D3(BJ)": [4.3, 4.2, 3.9], "ωB97M-V": [3.2, 4.5]}}}}, "precursor_on_a_full_layer": {"TaN(100)": {"note": "These take the layer as given, though r²SCAN+rVV10 doesn't show it to stay at 250 or 350 °C.", "cell": "1.54 nm², with 192 atoms in the slab and its layer, 3×3 k-points and a cutoff of 540 eV", "not_searched": ["The clean face's reaction Hf(NMe₂)₄ → C₈H₂₃HfN₄* + H*, by C–H scission, with the H going to the face's N wasn't searched here."], "whole_molecule": {"held_by": "no bond or hydrogen bond, going by distances", "shortest_distances_Å": {"its C to an inhibitor's H": 2.77}, "height_of_its_Hf_above_the_undisturbed_layer's_highest_heavy_atom_Å": 4.2, "bader_charge_of_the_bound_molecule_e": 0.01, "binding_energy_eV": {"r²SCAN+rVV10": -0.58, "rev-vdW-DF2": -0.5, "optB88-vdW": -0.78, "spread": "0.28 eV (48%)"}, "vibrations": "estimated", "desorption": {"log10_rate_constant_per_second": {"r²SCAN+rVV10": ["at once", "at once", "at once"], "rev-vdW-DF2": ["at once", "at once", "at once"], "optB88-vdW": [11.1, 12.7, "at once"]}}}}}, "precursor_on_a_layer_with_one_molecule_missing": {"TaN(100)": {"note": "These take the layer as given, though r²SCAN+rVV10 doesn't show it to stay at 250 or 350 °C.", "cell": "1.54 nm², with 184 atoms in the slab and its layer, 3×3 k-points and a cutoff of 540 eV", "not_searched": ["The clean face's reaction Hf(NMe₂)₄ → C₈H₂₃HfN₄* + H*, by C–H scission, with the H going to the face's N wasn't searched here."], "whole_molecule": {"held_by": "no bond or hydrogen bond, going by distances", "shortest_distances_Å": {"its C to an inhibitor's H": 2.64}, "height_of_its_Hf_above_the_undisturbed_layer's_highest_heavy_atom_Å": 3.7, "bader_charge_of_the_bound_molecule_e": 0.01, "binding_energy_eV": {"r²SCAN+rVV10": -0.67, "rev-vdW-DF2": -0.58, "optB88-vdW": -0.89, "spread": "0.31 eV (46%)"}, "vibrations": "estimated", "desorption": {"log10_rate_constant_per_second": {"r²SCAN+rVV10": [12.5, "at once", "at once"], "rev-vdW-DF2": ["at once", "at once", "at once"], "optB88-vdW": [9.8, 11.6, 12.8]}}}, "fastest_reaction_by_r²SCAN+rVV10_at_250_C": {"equation": "Hf(NMe₂)₄ → C₈H₂₃HfN₄* + H*, by C–H scission, on the face's metal atoms", "doubts": ["Some of these results are doubtful; see the notes after them."], "sort": "scission of one of its C–H bonds on the face's metal atoms", "lengths_at_its_top_Å": {"C–H, parting": 1.94}, "reaction_energy_eV": {"r²SCAN+rVV10": 0.54, "rev-vdW-DF2": 0.69, "optB88-vdW": 0.38, "spread": "0.31 eV (57%)"}, "vibrations": "estimated", "log10_prefactor_per_second_at_250_C": 9.7, "notes_on_the_results": {"doubts": ["Its product has a HfC₈H₂₃N₄ with no bond to the face or the layer. Whether that would stay wasn't calculated."]}}}}, "comparison": {"about": "These are calculated steps on ideal slabs, and no forecast of whether or where a film grows, even where the methods agree. A rule that we built on such steps called 22 of 50 published cases of selective deposition rightly (44%), where always saying “no selectivity” gets 25. What follows comes from the same states as the rates above. The precursor's uptake is how often an empty site gains it for at least a second. Where the bound molecule stays that long, every collision is assumed to count, less any that a calculated saddle before that state turns back. Otherwise it's the collisions times the chance of its likeliest reaction that leaves its central atom there. It has a range where a product can fall back or carry that atom off, or where the whole molecule, if it ignored its neighbours, would fill most sites but leaves within a second, as the further step that uses that state up takes a second or no time. Where r²SCAN+rVV10 has a by-product leave within that second, its calculated exit is the further step, and gives no range. By our own criterion the inhibitor stays where a lone molecule takes the layer's form within 100 s at 100 Pa, and then can't return to the gas within a second. A form that loses an H to a metal, or an acidic one to a bare metallic nitride's N or a metal's adsorbed O (whose hop to the metal is assumed), stays instead unless it's over 0.2 eV uphill in free energy, with that H adsorbed or gone as H₂ at 0.1 Pa, and always where we lack the H's energy. The layer is then taken to be complete, unless heat removes one of its molecules, or takes one over the top of a scission on a metal (other than a β hydrogen's), within a second, which may only thin it, and the precursor then has no rate. Nor has it where a form that wouldn't last crosses such a top, or loses one of two fragments other than H, sooner than it returns to the gas. Otherwise, where no form stays the surface is taken to be clean, though a few molecules may still break there, and where only another form does, whose layer wasn't calculated, the precursor has no rate. A layer is full by our own cut-off on what a further molecule gains, and a missing molecule's site is as it was before the inhibitor came. Further bonds, cross-links and reactions of a molecule's leftover ligands are left out, and only a few sorts of loss were searched. A form that has given off a by-product is assumed not to return, though on a hydroxylated oxide it might, by taking a neighbouring OH's proton.", "the_inhibitor's_fate": {"TaN(100)": {"r²SCAN+rVV10": ["stays", "thins or decomposes", "thins or decomposes"], "rev-vdW-DF2": ["stays", "thins or decomposes", "thins or decomposes"], "optB88-vdW": ["stays", "thins or decomposes", "thins or decomposes"]}, "HfO₂": {"r²SCAN+rVV10": ["is thinned by heat", "is thinned by heat", "is thinned by heat"], "rev-vdW-DF2": ["is thinned by heat", "is thinned by heat", "is thinned by heat"], "optB88-vdW": ["is thinned by heat", "is thinned by heat", "is thinned by heat"], "HSE06-D3(BJ)": ["is thinned by heat", "is thinned by heat", "is thinned by heat"], "ωB97M-V": ["is thinned by heat", "is thinned by heat", "is thinned by heat"]}}, "log10_of_the_precursor's_uptake_on_TaN(100)_over_that_on_HfO₂": {"without the inhibitor": {"r²SCAN+rVV10": [0.0, 0.0, 0.0], "rev-vdW-DF2": [0.0, 0.0, 0.2], "optB88-vdW": [0.0, 0.0, 0.0], "spread": [0.0, 0.0, 0.2]}}, "at_250_C": {"without the inhibitor": "By r²SCAN+rVV10, on TaN(100) the precursor binds by 4.3 eV and stays, and is assumed to be taken up at every collision, which is an upper limit, as any barrier on its way in is left out. On TaN(100) the face has to rearrange to reach its bound state. On HfO₂ the precursor is taken up by reacting (O–H* + Hf(NMe₂)₄ → O–Hf(NMe₂)₃* + HNMe₂), at about 10^4 s⁻¹. Its calculated uptake is within tenfold on the two by all 3 methods. It's over 1 s⁻¹ on both by all 3 methods."}}, "run_times": {"about": "Measured hours of all the calculations that this pair draws on, most of which other records share. A card is a GPU.", "programs": ["dft", "dft", "PET-MAD-S 1.6.0", "dft-python", "simple-dftd3 1.7"], "r²SCAN+rVV10": {"core_hours": 8409.95}, "rev-vdW-DF2": {"core_hours": 465.52}, "optB88-vdW": {"core_hours": 411.16}, "HSE06-D3(BJ)": {"core_hours": 29.49, "card_hours": 0.28}, "ωB97M-V": {"core_hours": 102.78, "card_hours": 0.59}, "searches, and other runs": {"core_hours": 1952.44, "card_hours": 0.37}}}